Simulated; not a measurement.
{"formula": "NiCu4Au3", "space_group": "I4/mmm", "property": "orbital make-up of the electronic states", "method": {"name": "r²SCAN, with Löwdin's projections of the states", "program": "our DFT code", "known_error": "In our tests on 61 crystals, our DFT code and VASP agreed within 0.05 eV on a centre and 1 point on a share nine times in ten, but another choice of orbitals often changes a share by 10 to 60% of itself, and typically moves a centre by 0.1 eV, or by 0.3 for an early metal's d and 0.7 for a metal's p."}, "notes": ["Our DFT code projects the states on free atoms' orbitals, made orthogonal by Löwdin's method, and our own script averages over energy, so counts and shares are approximate.", "A shell's centre is the mean energy of the middle 80% of its filled states, over all its element's atoms, and its marks are the means around their 10% and 90% points. Its count includes its share of the bonds, so a formally empty shell has one too.", "Energies are from the Fermi level, and states are counted down to −12 eV. A shell may have gaps between its marks, so its centre is a mean and needn't be a level. Weight in a distant band can pull a mark far out, and the centre too.", "Densities of states are of both spins, and are converged to about 5%, except beside narrow peaks and in dips. Those at the Fermi level are averaged over about 0.1 eV, so beside a steep edge they take in its tail.", "These states are calculated without spin–orbit coupling, which would split Au 5d."], "caution": "Some of these results are doubtful; see the notes after them.", "structure": {"cell": {"a": 3.888, "c": 14.442}, "sites": [["Ni", "2a", 0, 0, 0], ["Cu", "8g", 0, 0.5, 0.1188], ["Au", "2b", 0, 0, 0.5], ["Au", "4e", 0, 0, 0.2484]], "relaxed_in": "r²SCAN", "starting_structure": "a calculated one from the Alexandria database"}, "values": {"filled_shells": {"Ni 3d": {"electrons_per_atom": 9.0, "centre_eV": -1.12, "lower_mark_eV": -3.1, "upper_mark_eV": -0.5}, "Cu 3d": {"electrons_per_atom": 9.8, "centre_eV": -2.54, "lower_mark_eV": -4.3, "upper_mark_eV": -1.5}, "Au 5d": {"electrons_per_atom": 9.7, "centre_eV": -5.0, "lower_mark_eV": -6.6, "upper_mark_eV": -2.3}}, "states_at_the_fermi_level_per_eV_per_atom": 0.3, "mean_states_per_eV_per_atom_in_ranges_from_the_fermi_level": {"−1.5 to 0 eV": 1.0, "−0.3 to 0 eV": 0.37, "0 to 0.3 eV": 0.28, "0 to 1.5 eV": 0.29}, "shares_at_the_fermi_level_percent": {"Ni 3d": 28, "Cu 3d": 18, "Au 5d": 7, "the rest": 46}, "states_at_the_fermi_level_per_eV_per_atom_of_its_element": {"Ni 3d": 0.68, "Cu 3d": 0.11, "Au 5d": 0.059}}, "ground_state": {"method": "r²SCAN", "program": "our DFT code", "energy_above_hull_meV_per_atom": 39, "magnetic_order": "none"}, "notes_on_the_results": {"notes": ["Within 1.5 eV of the Fermi level the density of states, per eV and atom and averaged over about 0.1 eV, is highest (2.16) at −0.70 eV. It stays above half of that from −1.13 to −0.58 eV. Within 1.5 eV of the Fermi level it is lowest (0.25) at the upper end of that range.", "The rest of the states lies in shells that aren't named, such as most elements' outer s, or in no orbital, as between the atoms. At the Fermi level it is so large that the named shells are a poor description. Most metals' empty p shells aren't projected on, so their neighbours' counts and shares take in part of that weight."]}, "run_times": {"this_property": ["Our DFT code, r²SCAN single point with density of states (8 atoms, 10×10×10 k-mesh, 18×18×18 k-mesh for the density of states): 24 s on 16 vCPUs (AMD EPYC)."]}}